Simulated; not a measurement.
{"formula": "Li2B4O7", "space_group": "I4_1cd", "property": "Seebeck coefficient against doping and temperature", "of": {"carriers": "electrons"}, "method": {"name": "Boltzmann equation at a constant relaxation time, on r²SCAN's bands with spin–orbit coupling", "program": "The DFT code and BoltzTraP2 26.3.1", "known_error": "In our only tests with gaps over 1 eV in r²SCAN, on three oxides and TiCoSb, whose gaps reach 2.2 eV, it fell short of all 14 measured coefficients, typically by a third."}, "notes": ["BoltzTraP2 interpolated the bands from 37 k-points that symmetry leaves distinct, and misses further points near the edges by about 2 meV.", "Each mass is that of one parabolic band with as many electrons and the same conductivity or Seebeck coefficient.", "The values without an axis are for grains of all orientations side by side.", "While one sign of carrier conducts, the coefficient depends on how the relaxation time changes with energy, and not on its length. The second set of values has scattering in proportion to the density of states, which in doped crystals missed measurements by more, nearly always falling short, and sometimes had the wrong sign.", "The highest power factor is sought among the dopings of 10¹⁷ to 10²¹ per cm³ that give the coefficient the carriers' own sign, and leave the Fermi level within 0.5 eV of the gap.", "Doping only moves the Fermi level in the static crystal's bands, which is crude at 10²¹ per cm³. Phonon drag and polarons are left out, and whether the crystal can be so doped or so heated isn't calculated.", "The remaining notes are on the crystal's structure and ground state.", "The gap in r²SCAN is typically 20 to 30% too narrow, by our tests."], "caution": "The crystal's structure or ground state is in some doubt; see the notes after the results.", "values": {"net_doping_per_cm3": [1e+18, 1e+19, 1e+20, 1e+21], "seebeck_coefficient_microvolt_per_K": {"300 K": [-444, -250, -90, -23], "600 K": [-534, -337, -154, -42], "900 K": [-587, -390, -201, -55]}, "seebeck_coefficient_with_scattering_by_density_of_states_microvolt_per_K": {"300 K": [-393, -205, -61, -13], "600 K": [-484, -289, -113, -21], "900 K": [-536, -339, -154, -24]}, "seebeck_coefficient_by_axis_microvolt_per_K": {"a": {"300 K": [-444, -250, -90, -23], "600 K": [-533, -337, -154, -42], "900 K": [-587, -390, -201, -56]}, "c": {"300 K": [-444, -251, -90, -23], "600 K": [-534, -337, -155, -41], "900 K": [-588, -391, -202, -54]}}, "conductivity_over_relaxation_time_1e18_per_ohm_m_s": {"300 K": [0.041, 0.41, 4.0, 35], "600 K": [0.04, 0.4, 3.9, 34], "900 K": [0.038, 0.38, 3.8, 32]}, "conductivity_over_relaxation_time_by_axis_1e18_per_ohm_m_s": {"a": {"300 K": [0.037, 0.37, 3.6, 31], "600 K": [0.036, 0.36, 3.5, 30], "900 K": [0.035, 0.35, 3.4, 29]}, "c": {"300 K": [0.049, 0.48, 4.7, 42], "600 K": [0.047, 0.47, 4.6, 41], "900 K": [0.046, 0.46, 4.5, 39]}}, "fermi_level_above_the_conduction_band_bottom_eV": {"300 K": [-0.07, 0.0, 0.11, 0.48], "600 K": [-0.19, -0.07, 0.09, 0.47], "900 K": [-0.34, -0.15, 0.05, 0.46]}, "conductivity_mass_in_electron_masses": {"300 K": [0.69, 0.69, 0.71, 0.81], "600 K": [0.71, 0.71, 0.73, 0.83], "900 K": [0.73, 0.73, 0.75, 0.88]}, "seebeck_mass_in_electron_masses": {"300 K": [0.68, 0.68, 0.68, 0.77], "600 K": [0.68, 0.68, 0.69, 0.7], "900 K": [0.69, 0.69, 0.7, 0.62]}, "highest_power_factor_over_relaxation_time_1e10_W_per_m_K2_s": {"300 K": 3.5, "600 K": 9.3, "900 K": 17}, "doping_at_that_power_factor_per_cm3": {"300 K": 5e+19, "600 K": 1e+20, "900 K": 3e+20}, "seebeck_coefficient_at_that_power_factor_microvolt_per_K": {"300 K": -130, "600 K": -136, "900 K": -134}, "gap_of_these_bands_eV": 6.57}, "structure": {"cell": {"a": 9.443, "c": 10.471}, "sites": [["Li", "16b", 0.1569, 0.1727, 0], ["B", "16b", 0.0521, 0.1128, 0.7409], ["B", "16b", 0.0853, 0.3317, 0.6093], ["O", "8a", 0, 0, 0.1613], ["O", "16b", 0.058, 0.3438, 0.089], ["O", "16b", 0.0689, 0.1778, 0.3134], ["O", "16b", 0.1362, 0.2193, 0.6753]], "relaxed_in": "r²SCAN", "starting_structure": "a measured one from the Crystallography Open Database"}, "ground_state": {"method": "r²SCAN", "program": "dft", "energy_above_hull_meV_per_atom": 1, "magnetic_order": "none"}, "notes_on_the_results": {"notes": ["The bands have a gap of 6.57 eV, against a gap of 6.58 eV without spin–orbit coupling.", "Within 0.3 eV of their bottom, the conduction bands have minima at Γ (one valley).", "The remaining notes are on the crystal's structure and ground state.", "Learned potentials relaxed some other structures of this formula and put them higher, and DFT didn't calculate them, so one may still be lower."]}, "run_times": {"this_property": ["r²SCAN+SOC single point with band energies, 3 runs (52 atoms, 3×3×3 k-mesh): from 21 s (bands at 3 k-points) to 2.7 min (bands at 56 k-points) on 16 vCPUs, summing to 4.2 min.", "BoltzTraP2, band interpolation and Boltzmann transport (52 atoms, 34 bands, 37 irreducible k-points): 5 s on 4 vCPUs (AMD EPYC).", "BoltzTraP2, band interpolation and search for valleys (52 atoms, 34 bands, 37 irreducible k-points): 2 s on 4 vCPUs (AMD EPYC).", "Together these used 68 vCPU-minutes."]}}